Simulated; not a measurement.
{"formula": "K4Y3NpS8", "space_group": "R-3m", "property": "effective masses", "method": {"name": "r²SCAN+rVV10 without spin–orbit coupling or phonons, as the bare bands' conductivity masses, averaged over each edge's carriers at 300 K", "program": "The DFT code and BoltzTraP2 26.3.1", "known_error": "We have no test on magnets or on f bands, whose masses depend strongly on the functional."}, "notes": ["A carrier's mass is the harmonic mean over directions.", "The distance to the next band is the least at one k-point, among the states within 0.1 eV of the edge.", "A density-of-states mass is that of one band with both spins which would hold as many carriers.", "Spin–orbit coupling splits a degenerate valence top, and can make the holes' density-of-states mass lighter.", "The moments are held in their order, which a real crystal may have lost at 300 K. Another order, even of nearly the same energy, can halve or double a heavy mass.", "The calculated cell is nearly 4 copies of a smaller one. That folds the bands, so the next band can be the same one, brought from another wavevector.", "In reality an actinide's 5f bands are much changed by spin–orbit coupling and by correlation, which are left out, so the figures for any edge that is made of them are only a rough guide.", "The remaining notes are on the crystal's structure and ground state.", "A partly filled 5f shell has several states in r²SCAN, and a calculation can end in one that is up to 0.1 eV per atom above the lowest, with another gap and another ranking of the magnetic orders.", "The ground state's moments on neptunium are the spins alone, without the orbital moments that spin–orbit coupling brings. The real moments on neptunium, and their order, may be quite different, or they may vanish.", "r²SCAN puts the filled 5f levels of neptunium too high and the empty ones too low, so the real gap may be much wider than r²SCAN's.", "With spin–orbit coupling a gap in r²SCAN+rVV10 is usually too narrow, so it needn't be nearer the real one than the gap without.", "r²SCAN+rVV10 can choose the wrong magnetic order, or give one to a crystal that really has none."], "caution": "Some of these results are doubtful; see the notes after them.", "structure": {"cell": {"a": 8.116, "c": 21.784}, "sites": [["K", "3a", 0, 0, 0], ["K", "9e", 0.5, 0, 0], ["Y", "9d", 0.5, 0, 0.5], ["Np", "3b", 0, 0, 0.5], ["S", "6c", 0, 0, 0.2347], ["S", "18h", 0.1638, 0.8362, 0.0982]], "relaxed_in": "r²SCAN+rVV10", "starting_structure": "a calculated one from the Alexandria database"}, "values": {"electron_mass_mₑ": 0.56, "electron_masses_by_direction_mₑ": {"in the ab plane": 0.49, "along c": 0.77}, "electron_density_of_states_mass_mₑ": 0.65, "effective_density_of_conduction_states_at_300_K_per_cm3": 1.3e+19, "distance_to_the_next_conduction_band_of_its_spin_eV": 0.01, "distance_to_the_conduction_bottom_of_the_other_spin_eV": 0.13, "hole_mass_mₑ": 2.1, "hole_masses_by_direction_mₑ": {"in the ab plane": 1.5, "along c": 33}, "hole_density_of_states_mass_mₑ": 2.7, "effective_density_of_valence_states_at_300_K_per_cm3": 1.1e+20, "distance_to_the_next_valence_band_of_its_spin_eV": 0.0, "distance_to_the_valence_top_of_the_other_spin_eV": 1.77}, "ground_state": {"method": "r²SCAN+rVV10", "program": "dft", "energy_above_hull_meV_per_atom": 2, "magnetic_order": "ferromagnetic", "kind_of_order_is_decided_in_this_method": false}, "notes_on_the_results": {"notes": ["Two bands of one spin meet at the valence top, to within 5 meV.", "The gap of these bands, 0.93 eV, is well under HSE06's, 1.87, so their edges may be other states than the real ones, or have other shapes.", "The remaining notes are on the crystal's structure and ground state.", "The magnetic order is undecided, since the lowest states are too close to rank with confidence.", "The gap depends on the order: in r²SCAN+rVV10 and on the same k-points, another state, with opposed spins and no net moment, has a gap that is 0.09 eV wider."]}, "run_times": {"this_property": ["r²SCAN+rVV10 single point with band energies, 6 runs (16 atoms, 256 k-points, spin-polarised): from 2.1 min (bands at 121 k-points) to 3.6 min (bands at 247 k-points) on 16 vCPUs (Intel Xeon), summing to 15 min.", "BoltzTraP2, band interpolation and Boltzmann transport (16 atoms, 10 bands, 541 irreducible k-points): 10 s on 4 vCPUs (AMD EPYC).", "Together these used 4.1 vCPU-hours."]}}